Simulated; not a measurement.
{"material": "amorphous Ca₅₉Zr₂₀Mg₁₆P₅", "nominal_atomic_percent": {"Ca": 59.0, "Mg": 16.0, "P": 5.0, "Zr": 20.0}, "how_its_cells_were_made": "The learned potential PET-MAD-S 1.6 cooled 6 melts of about 100 atoms (starting temperature 1700 to 2100 K) at 19 to 23 K/ps, with its pressure corrected to DFT's, to 45% of their starting temperature, and then to 300 K in a few ps. VASP, in r²SCAN at one k-point, without spin, then relaxed each glass's atoms and volume at 0 K. So fast a quench leaves more disorder than a real glass has, and the composition may really crystallise or unmix.", "caution": "Some of these results are doubtful; see the notes after them.", "cell": "Number 6 of 6. One cell's values scatter about the glass's.", "atoms_in_the_cell": {"Ca": 60, "Mg": 16, "P": 6, "Zr": 20}, "structure": {"method": "A learned potential's quench, relaxed in r²SCAN by VASP.", "cubic_cell_side_angstrom": 15.157, "positions_angstrom": {"Ca": [[8.25, 7.68, 6.94], [9.42, 12.96, 0.51], [7.92, 7.51, 11.5], [13.18, 11.24, 13.97], [1.54, 6.93, 0.77], [11.31, 13.54, 3.94], [4.11, 7.13, 13.33], [7.18, 4.43, 9.4], [2.98, 14.64, 15.12], [6.89, 4.33, 13.37], [10.03, 9.78, 8.92], [6.37, 1.81, 5.98], [0.33, 0.66, 4.03], [12.31, 8.31, 11.49], [11.14, 8.39, 0.3], [7.47, 4.05, 2.53], [0.12, 12.67, 1.63], [9.6, 10.79, 12.59], [10.97, 4.81, 10.92], [5.2, 9.59, 5.64], [13.85, 7.7, 4.2], [6.44, 15.01, 9.01], [2.83, 10.37, 0.25], [0.96, 4.3, 3.11], [7.38, 7.38, 0.5], [4.0, 1.85, 2.99], [12.86, 3.2, 5.14], [5.54, 5.32, 6.15], [11.82, 6.18, 7.66], [7.46, 14.51, 3.6], [7.21, 13.77, 12.6], [3.34, 13.2, 3.96], [1.89, 9.74, 3.62], [8.52, 10.28, 2.98], [8.18, 12.05, 6.46], [3.23, 10.2, 11.38], [6.58, 1.09, 0.37], [0.62, 7.38, 10.12], [4.26, 12.88, 7.53], [6.51, 10.95, 9.78], [9.3, 3.94, 6.23], [13.05, 4.65, 1.54], [9.72, 1.59, 13.82], [4.3, 6.02, 2.76], [5.03, 1.66, 11.86], [12.49, 14.73, 0.15], [15.12, 1.78, 15.01], [3.24, 3.61, 14.8], [2.15, 6.99, 5.92], [1.76, 10.42, 7.72], [4.67, 7.5, 9.07], [10.3, 6.58, 3.63], [10.49, 1.85, 2.36], [9.28, 1.58, 10.26], [9.95, 0.37, 6.76], [14.32, 11.91, 5.21], [10.27, 4.9, 14.74], [6.16, 10.26, 13.66], [5.63, 12.51, 1.04], [13.49, 9.42, 7.83]], "Mg": [[9.27, 13.08, 9.68], [5.19, 9.3, 2.21], [7.06, 7.34, 3.86], [3.36, 0.76, 6.12], [10.84, 13.95, 12.4], [12.01, 11.73, 10.5], [2.21, 4.92, 8.58], [11.03, 9.87, 5.42], [0.65, 8.98, 13.29], [1.5, 0.14, 12.2], [2.85, 3.67, 5.69], [12.25, 10.72, 2.45], [14.83, 5.1, 6.89], [11.53, 12.46, 7.32], [4.1, 4.8, 11.08], [14.52, 9.21, 1.07]], "P": [[15.05, 2.44, 11.97], [12.13, 2.38, 15.12], [4.09, 12.25, 13.65], [13.8, 5.9, 11.58], [15.09, 14.1, 14.29], [0.22, 4.6, 15.02]], "Zr": [[1.61, 12.91, 10.23], [0.75, 2.22, 7.51], [13.94, 6.63, 14.04], [2.75, 0.28, 9.03], [12.58, 1.61, 11.73], [1.0, 14.27, 6.98], [12.48, 2.4, 8.5], [3.99, 13.63, 11.47], [11.95, 14.78, 9.6], [13.26, 3.93, 13.26], [14.3, 12.9, 8.74], [1.42, 12.25, 13.14], [14.88, 10.82, 10.91], [4.32, 2.78, 8.51], [14.01, 13.61, 11.79], [13.43, 0.08, 6.93], [14.35, 4.0, 9.91], [0.96, 4.92, 12.5], [2.05, 2.67, 10.53], [14.78, 0.73, 9.73]]}}, "density": {"method": "The volume that VASP's r²SCAN gave after the learned potential's quench.", "known_error": "Against 31 measured amorphous metals it was 3% high on average, and its root-mean-square error in a change was 9%.", "g_per_cm3": 2.29}, "resistivity": {"method": "Calculated by the Kubo–Greenwood formula, in r²SCAN without spin, by our plane-wave PAW DFT code, at 500 eV on a shifted 3×3×3 mesh. The formula's delta function is broadened to a half-width of 0.1 eV at 1/e of its height. The conductivity is averaged over the axes. The structure is VASP's relaxed one, with no thermal motion, so the temperature enters only by the Fermi function. Spin–orbit coupling, localisation beyond the cell, and a real sample's impurities, voids and surfaces are left out.", "known_error": "It narrowly missed our bar on 93 measured amorphous metals with under 40% of Mn, Fe and Co. It was about 10% low on average, and the root-mean-square error of the logarithm was 26% (32% among films), against 53% for one constant. By a split made afterwards, the 71 that are based on transition metals give 21% against 28%, with 83% of clearly different pairs in the right order, where our bar is 85%. All ten that measure over 300 µΩ cm came out at 0.4 to 0.7 of that. Only one of the 93 held nitrogen, and none was a boride or phosphide of an early transition metal.", "at_300_k_microohm_cm": 134.0, "at_other_broadenings_microohm_cm": {"0.05 eV": 132.0, "0.2 eV": 140.0, "0.4 eV": 162.0}, "notes_on_the_results": {"cautions": ["Among the checked alloys that were calculated at 100 to 200 µΩ cm, one constant did as well as this method (22%), so a small difference from another such alloy may not be real."]}}, "density_of_states": {"method": "Our sums over the same levels, in r²SCAN without spin, by our plane-wave PAW DFT code, each broadened by exp(−x²/s²) with s = 0.15 eV, and counting both spins.", "known_error": "It wasn't checked against measurements. A measured Sommerfeld coefficient is larger than the bare one, by the electrons' coupling to vibrations and spins.", "at_the_fermi_level_per_ev_and_atom": 1.0}, "notes_on_the_results": {"caution": ["Some or all of this alloy's cells have partly unmixed, into domains about as wide as a cell. So the values can depend on the cell's size, and needn't be a uniform glass's."]}, "run_times": ["r²SCAN ground state and Kubo–Greenwood sums in our DFT code (102 atoms): 509 s on 16 vCPUs (AMD EPYC)."]}